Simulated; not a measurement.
{"formula": "Ba10CuRu4O20", "space_group": "I4/m", "property": "magnetic ground state among collinear orders", "method": {"name": "r²SCAN+U (U = 3 eV on Cu)", "program": "dft", "known_error": "It can choose the wrong order, or give one to a crystal that really has none, and on three antiferromagnets of divalent Cu in our tests, r²SCAN with a U made the strongest coupling 1.3 to 1.9 times the measured one. Its competing phases and elements may have used any of our builds. Put on one zero, their energies agreed within 0.13 meV per atom in nine of ten, but about one magnetic run in fifty ended in another state."}, "notes": ["The moments are spins alone, and a site's is that within a sphere whose radius is about 0.4 of its atom's shortest bond. That holds only a third to three quarters of a 4d or 5d ion's spin.", "A label such as O1 counts that element's sites, in the structure's order.", "Where Cu is beyond divalent, the gap and the moments can be false: r²SCAN with a U gave both to LaCuO₃, whose films are paramagnetic metals (Wang et al., arXiv:2504.07369, 2025)."], "caution": "Some of these results are doubtful; see the notes after them.", "structure": {"cell": {"a": 9.061, "c": 13.195}, "sites": [["Ba", "4e", 0, 0, 0.3542], ["Ba", "16i", 0.0977, 0.294, 0.1431], ["Cu", "2a", 0, 0, 0], ["Ru", "8h", 0.1999, 0.5974, 0], ["O", "4c", 0, 0.5, 0], ["O", "4e", 0, 0, 0.1512], ["O", "8h", 0.1062, 0.7855, 0], ["O", "8h", 0.3038, 0.3954, 0], ["O", "16i", 0.0954, 0.2989, 0.3481]], "relaxed_in": "r²SCAN+U (U = 3 eV on Cu)", "starting_structure": "a guess, made by putting other elements into another crystal's structure, and relaxing or resizing it with learned potentials"}, "values": {"magnetic_order": "antiferromagnetic", "kind_of_order_is_decided_in_this_method": true, "net_moment_μB_per_formula_unit": 0.0, "site_moments_μB": {"Cu": [0.67, -0.67], "Ru": [1.27, -1.27, 1.21, -1.21], "O1": [0.18, -0.18], "O2": [0.08, -0.08], "O3": {"from": -0.2, "to": 0.2}, "O4": [0.15, -0.15, 0.02, -0.02], "O5": [0.14, -0.14, 0.07, -0.07]}, "list_of_orders": [{"order": "parallel spins", "energy_meV_per_magnetic_atom": 0}, {"order": "spins opposed in none of the Ru–Ru pairs at 4.04 Å, none of the Cu–Ru pairs at 4.08 Å, none of the Ru–Ru pairs at 5.72 Å and all of the Cu–Ru pairs at 7.18 Å", "energy_meV_per_magnetic_atom": 2.5}, {"order": "the ground state's order (spins opposed in 1/3 of the Ru–Ru pairs at 4.04 Å, half of the Cu–Ru pairs at 4.08 Å, all of the Ru–Ru pairs at 5.72 Å and half of the Cu–Ru pairs at 7.18 Å)", "energy_meV_per_magnetic_atom": 3.1}, {"order": "Cu opposed to Ru (spins opposed in none of the Ru–Ru pairs at 4.04 Å, all of the Cu–Ru pairs at 4.08 Å, none of the Ru–Ru pairs at 5.72 Å and all of the Cu–Ru pairs at 7.18 Å)", "energy_meV_per_magnetic_atom": 12.5}, {"order": "spins opposed in all of the Ru–Ru pairs at 4.04 Å, all of the Cu–Ru pairs at 4.08 Å, none of the Ru–Ru pairs at 5.72 Å and half of the Cu–Ru pairs at 7.18 Å", "energy_meV_per_magnetic_atom": 57}]}, "ground_state": {"method": "r²SCAN+U", "program": "dft", "energy_above_hull_meV_per_atom": 3}, "notes_on_the_results": {"notes": ["By their coarse meshes of k-points, the list's energies can be several meV off.", "The lowest calculated mixture of competing phases rests on the fitted energy of Cu, with which that metal's compounds are usually off by 0.1 eV for each of its atoms, and seldom by over 0.3. Alloys and other metal-rich compounds of Cu are left out in r²SCAN+U, and one of them might lower the mixture.", "Spins are opposed in 1/3 of the Ru–Ru pairs at 4.04 Å and in half of the Cu–Ru pairs at 4.07 Å. The pairs that O bridges at over 140° are Ru–O–Ru at 4.04 Å (180°), 1/3 opposed; and Cu–O–Ru at 4.07 Å (180°), half opposed.", "This is the lowest state found from 18 collinear starts. The list's distances and energies, per Cu or Ru atom, are from rougher runs with fewer k-points, on the structure to which parallel spins first relaxed. With the two compared states relaxed and with the full k-points, this state lies 3.5 meV per Cu or Ru atom below parallel spins. The list leaves out further states, from +11.5 up.", "Parallel spins gain 5.9 meV per Cu or Ru atom on leaving the crystal's symmetry, under which the electrons share a degenerate level's orbitals equally. That comes from filling some of those orbitals rather than others, together with the distortion, and mostly from the filling if the atoms hardly move. The comparison of the orders allows for it.", "In its magnetic order, a distortion strains the crystal by up to 0.4% and shifts atoms by up to 0.03 Å, which is averaged out in the structure that is given. Before that averaging, half of Ru has 6 O at 1.88 to 2.03 Å and half has 6 O at 1.92 to 2.08 Å; Cu has 6 O at 1.99 to 2.19 Å.", "The electrons with a U may settle in several states, and this is the lowest that a search found in this cell.", "The crystal has moments on Ru, which has no U, and in our tests on such compounds so narrow a gap in r²SCAN+U was typically a seventh of HSE06's.", "The ground state leaves out spin–orbit coupling, which is strong on Ru, and can change or remove the moments, and with them the order and any gap."]}}